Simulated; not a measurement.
{"formula": "C2H8Li2N10O3", "space_group": "P-1", "property": "band gap", "method": {"name": "HSE06, without phonons or spin–orbit coupling, but for the values that name the coupling", "program": "dft"}, "notes": ["HSE06's band edges were sought on its k-mesh, at points where the ground state's bands lie at or near their edges, and where its own levels pointed to a narrower gap. So a place that symmetry doesn't fix is usually taken from those bands, and is only rough.", "Coordinates of k are in the reciprocal axes of the conventional cell."], "structure": {"cell": {"a": 6.665, "b": 7.668, "c": 9.929, "alpha": 83.77, "beta": 75.39, "gamma": 66.39}, "sites": [["Li", "2i", 0.0121, 0.361, 0.4263], ["Li", "2i", 0.071, 0.8625, 0.1663], ["C", "2i", 0.2975, 0.1493, 0.1122], ["C", "2i", 0.3192, 0.9457, 0.439], ["O", "2i", 0.1404, 0.5644, 0.7209], ["O", "2i", 0.2213, 0.488, 0.4188], ["O", "2i", 0.321, 0.6122, 0.1452], ["N", "2i", 0.1206, 0.1645, 0.9586], ["N", "2i", 0.1362, 0.0469, 0.6412], ["N", "2i", 0.1587, 0.0993, 0.5068], ["N", "2i", 0.1786, 0.067, 0.0734], ["N", "2i", 0.1996, 0.297, 0.9312], ["N", "2i", 0.2754, 0.8709, 0.6521], ["N", "2i", 0.3155, 0.2923, 0.0258], ["N", "2i", 0.3805, 0.1052, 0.229], ["N", "2i", 0.3922, 0.9326, 0.2958], ["N", "2i", 0.3958, 0.8021, 0.5252], ["H", "2i", 0.1513, 0.4771, 0.8014], ["H", "2i", 0.1977, 0.6582, 0.7341], ["H", "2i", 0.2752, 0.5398, 0.3295], ["H", "2i", 0.3113, 0.5099, 0.0987], ["H", "2i", 0.3568, 0.4, 0.4507], ["H", "2i", 0.4463, 0.6407, 0.0861], ["H", "2i", 0.5074, 0.1458, 0.2328], ["H", "2i", 0.4563, 0.1765, 0.7358]], "relaxed_in": "r²SCAN+rVV10", "starting_structure": "a measured one from the Crystallography Open Database"}, "values": {"band_gap_eV": 5.2, "gap_type": "indirect", "valence_top_at": "near k = (0.1, 0.41, −0.21)", "conduction_bottom_at": "zone-boundary point k = (0.5, 0, 0.5)", "least_direct_gap_eV": 5.25, "least_direct_gap_at": "zone-boundary point k = (0.5, 0, 0)", "band_gap_with_spin_orbit_eV": 5.2}, "ground_state": {"method": "r²SCAN+rVV10", "program": "dft", "energy_above_hull_meV_per_atom": 210, "band_gap_eV": 4.13, "magnetic_order": "none"}, "notes_on_the_results": {"notes": ["Spin–orbit coupling doesn't change the gap in r²SCAN on this structure, and so is taken not to change HSE06's."], "on_the_method": {"known_error": "In our tests on crystals other than halides to which it gave 4 to 6 eV, HSE06 missed 14 measured band gaps by 0.4 eV on average, nearly always too narrow, and 28 edges of absorption by as much, either way."}}, "run_times": {"this_property": ["HSE06 single point with band energies (50 atoms, 18 k-points, bands at 7 k-points): 45 s on 16 vCPUs (AMD EPYC).", "r²SCAN single point, 2 runs (50 atoms): 9 s (24 k-points) and 19 s (90 k-points) on 16 vCPUs (AMD EPYC).", "r²SCAN single point with band energies, 3 runs (50 atoms, 24 k-points): from 13 s (bands at 30 k-points) to 23 s (bands at 114 k-points) on 16 vCPUs (AMD EPYC), summing to 56 s.", "r²SCAN+SOC single point with band energies (50 atoms, 24 k-points, with a search for the band edges over many further k-points): 32 s on 16 vCPUs (AMD EPYC).", "Together these used 43 vCPU-minutes.", "Of these, the runs added for a study of the band edges with spin–orbit coupling (methods run: r²SCAN, r²SCAN+SOC) used 31 vCPU-minutes.", "A calculation may also rest on runs that weren't added for it."]}}